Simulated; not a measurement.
{"formula": "Li5SbS4Cl2", "space_group": "Amm2", "property": "electric field gradients and quadrupole couplings", "method": {"name": "r²SCAN", "program": "dft", "known_error": "In our tests on 74 crystals, 83 quadrupole couplings of various elements lay typically 10% from the measured ones, and within 25% four times in five, though small ones can be far off."}, "notes": ["The gradients are for atoms at rest. Vzz is the tensor's principal value of largest size. A coupling is the size of eQVzz/h, for the isotope's tabulated quadrupole moment Q (Stone, IAEA, INDC(NDS)-0833, 2021). A site's number counts its element's sites in the structure's order.", "Spin–orbit coupling is left out, which can move the gradients at and beside Sb. In our tests it moved some heavy elements' by next to nothing, and Bi's in Bi₂Se₃ by over half.", "The remaining notes are on the crystal's structure and ground state.", "The gap in r²SCAN is typically 20 to 30% too narrow, by our tests."], "caution": "Some of these results are doubtful; see the notes after them.", "structure": {"cell": {"a": 7.339, "b": 10.813, "c": 6.045}, "sites": [["Li", "2a", 0, 0, 0], ["Li", "8f", 0.2457, 0.1926, 0.4925], ["Sb", "2b", 0.5, 0, 0.9486], ["S", "4c", 0.2403, 0, 0.7231], ["S", "4e", 0.5, 0.1759, 0.177], ["Cl", "4d", 0, 0.1754, 0.2254]], "relaxed_in": "r²SCAN", "starting_structure": "a calculated one, made by putting other elements into a structure from the Materials Project or the Crystallography Open Database and relaxing it with the learned potential PET-OMat"}, "values": {"sites": {"Li1": {"Vzz_1e21_V_per_m2": -0.037, "asymmetry": 0.8, "isotope": "7Li", "quadrupole_coupling_size_MHz": 0.036, "highest_NQR_line_MHz": 0.02}, "Li2": {"Vzz_1e21_V_per_m2": -0.059, "asymmetry": 0.37, "isotope": "7Li", "quadrupole_coupling_size_MHz": 0.057, "highest_NQR_line_MHz": 0.029}, "Sb": {"Vzz_1e21_V_per_m2": -0.67, "asymmetry": 0.94, "isotope": "121Sb", "quadrupole_coupling_size_MHz": 8.8, "highest_NQR_line_MHz": 2.35}, "S1": {"Vzz_1e21_V_per_m2": 19.5, "asymmetry": 0.05, "isotope": "33S", "quadrupole_coupling_size_MHz": 32.8, "highest_NQR_line_MHz": 16.4}, "S2": {"Vzz_1e21_V_per_m2": 20.1, "asymmetry": 0.04, "isotope": "33S", "quadrupole_coupling_size_MHz": 33.7, "highest_NQR_line_MHz": 16.8}, "Cl": {"Vzz_1e21_V_per_m2": 1.38, "asymmetry": 0.72, "Vzz_axis": "along a", "isotope": "35Cl", "quadrupole_coupling_size_MHz": 2.73, "highest_NQR_line_MHz": 1.48}}}, "ground_state": {"method": "r²SCAN", "program": "dft", "energy_above_hull_meV_per_atom": 21, "magnetic_order": "none"}, "notes_on_the_results": {"notes": ["By Löwdin's projections, Cl's p orbital along the axis of Vzz holds 1.92 electrons, and the two across it 1.93 each on average. These counts move charge from anions to cations, so they compare only between sites with like neighbours, and to about 0.03 electron. In our tests an imbalance of under 0.2 electron followed the gradient poorly.", "Where the asymmetry is near 1, Vzz's sign and axis say little."]}, "run_times": {"this_property": ["r²SCAN single point with electric field gradients (12 atoms, 160 k-points): 17 s on 4 vCPUs (Intel Xeon).", "r²SCAN single point (12 atoms, 160 k-points): 33 s on 4 vCPUs (Intel Xeon).", "Together these used 3.3 vCPU-minutes."]}}